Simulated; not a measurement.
{"formula": "EuI2F", "space_group": "P6_3/mmc", "property": "magnetic ordering temperature, exchange couplings and magnons", "method": {"name": "r²SCAN+U (U = 5.4 eV on Eu) linear response, with a classical Monte Carlo", "program": "The DFT code and UppASD 6.0.2", "known_error": "Our tests had too few crystals with such spins to give its error."}, "notes": ["In our tests on weakly coupled magnets, this response put near neighbours' couplings up to 4 meV too far in favour of the calculated order, which can be more than europium's whole coupling in a salt.", "The spins are turned slightly, with all the electrons free to relax, and the energy is mapped on E = −Σ J e·e over pairs of unit vectors, so a positive J favours parallel spins.", "The response is on a k-mesh of 432 points, with 92 empty bands and a smearing of 0.1 eV.", "The Curie–Weiss temperature is much rougher than an ordering temperature, and can have the wrong sign where couplings compete.", "The values leave out spin–orbit coupling.", "The remaining notes are on the crystal's structure and ground state.", "r²SCAN puts Eu's filled 4f levels too high, which narrows the gap of a compound of divalent Eu or closes it, and its volume can be 5% too small. It also binds trivalent Eu too weakly, by about 0.6 eV for each Eu atom beyond its usual error, in our test against measurement.", "Without a U, r²SCAN+rVV10 can turn an insulating oxide or halide with moments into a metal."], "caution": "Some of these results are doubtful; see the notes after them.", "values": {"curie_temperature_K": null}, "structure": {"cell": {"a": 4.106, "c": 16.169}, "sites": [["Eu", "2b", 0, 0, 0.25], ["I", "4f", "1/3", "2/3", 0.6068], ["F", "2c", "1/3", "2/3", 0.25]], "relaxed_in": "r²SCAN+rVV10", "starting_structure": "a calculated one, made by putting other elements into a structure from the Materials Project or the Crystallography Open Database and relaxing it with the learned potential PET-OMat"}, "ground_state": {"method": "r²SCAN+rVV10", "program": "dft", "energy_above_hull_meV_per_atom": 55, "magnetic_order": "ferromagnetic"}, "notes_on_the_results": {"notes": ["None of the figures below is given as a value, since its Eu has the moment of the trivalent ion, whose real orbital moment cancels its spin, so that the real crystal may lack the model's spins on Eu.", "An oxide or a halide without a gap is often a false metal, whose couplings can be far from the real crystal's.", "In this calculation it is a metal. Its spins are Eu 6.19 μB, with what they induce around them. The moment on I (0.11 μB) counts as induced, and not as a spin.", "The chief couplings in meV, each with the first atom's number of such neighbours: Eu–Eu +2.37 (2 at 4.11 Å), +0.01 (4 at 4.11 Å), +0.18 (6 at 7.11 Å), +0.14 (2 at 8.21 Å), +0.01 (4 at 8.21 Å), −0.09 (2 at 10.77 Å), 0.00 (10 at 10.77 Å).", "All of one atom's couplings add up to: Eu +6.32 meV. The model fades them out between 7 and 14 Å, and each sum is of the faded ones, though the chief couplings are given whole. Pairs that the crystal's symmetry relates have different couplings in this order, which no Heisenberg model on a rigid lattice would give. One cause may be that the order strains the cell, so that the pairs' lengths differ from those listed by up to 0.06 Å. The couplings are therefore averaged for all but the magnons, and then add up to: Eu +6.32 meV.", "In the model this order is stable against every small turn, so no spiral, canting or other order lies lower.", "In a classical Monte Carlo (UppASD) it orders at 16 K, against 24 K in mean field. In one direction its order has next to no stiffness, since its layers or chains are hardly coupled or since couplings cancel, and a lone layer or chain of such spins never quite orders. So the Monte Carlo's figure is only an estimate: the temperature at which the order spreads across the finite sample that was simulated, or across one of its layers. Whether and where the real crystal orders would depend on its anisotropy and on quantum fluctuations, which are left out. The Curie–Weiss temperature is +24 K.", "Magnons, by UppASD's linear spin-wave theory without anisotropy: their band is 3.7 meV wide, and the stiffness D of ħω = Dq² is 4.5 meV Å², the geometric mean of three principal values that run from 0.92 to 21. That is an exchange stiffness A of 0.09 pJ/m. The higher magnons would be broadened by the electrons' spin flips.", "The remaining notes are on the crystal's structure and ground state.", "Its Eu has a moment of about 6 μB, which marks it as trivalent, or nearly so. The real trivalent ion has no moment in its ground state, since its orbital moment, which is left out here, cancels its spin. r²SCAN+rVV10 also puts its one empty majority-spin 4f level at or just above the Fermi level, which closes any real gap or makes it far too narrow.", "A distortion to a lower symmetry strains the crystal by up to 0.3% and shifts atoms by up to 0.04 Å, which is averaged out in the structure that is given.", "r²SCAN+rVV10 can choose the wrong magnetic order in a metal."]}, "run_times": {"this_property": ["r²SCAN+U single point (8 atoms, 60 k-points, spin-polarised, light settings): 2.8 min on 4 vCPUs (Intel Xeon).", "r²SCAN+U single point with exchange couplings (8 atoms, 432 k-points, spin-polarised): 8.5 min on 16 vCPUs (AMD EPYC).", "UppASD, classical Heisenberg Monte Carlo temperature scan with the model's ground state and spin waves (2 spins and 98 couplings per cell, supercells of some thousands of spins): 36 s on 16 vCPUs (AMD EPYC).", "Together these used 2.6 vCPU-hours."]}}